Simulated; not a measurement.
{"formula": "La2TiIr3Ge4", "space_group": "P-4m2", "property": "relaxed structure and formation energy", "method": {"name": "r²SCAN", "program": "dft", "known_error": "On alloys and other crystals with few anions or none in our tests, it missed measured formation enthalpies by 0.05 eV per atom and volumes by 1.5% on average. Its competing phases and elements may have used any of our builds. Put on one zero, their energies agreed within 0.13 meV per atom in nine of ten, but about one magnetic run in fifty ended in another state."}, "notes": ["A learned potential took the relaxation's first steps, and DFT finished it. No distortion of lower symmetry was looked for, except any that an order of spins or orbitals brings, so the crystal may be unstable against one.", "The values with spin–orbit coupling rest on a further run, with no atom moved. All the others leave it out.", "The hull is built from a list of measured and predicted phases of these elements, in the same method. Most of those were relaxed by a learned potential and then loosely by DFT, which in a few left the potential's cell as it was.", "In our tests the cohesive energies of 22 transition metals missed by 0.4 eV per atom on average, and a compound carries its elements' errors in proportion.", "The states at the Fermi level are averaged over about 0.1 eV.", "A label such as Ir1 counts that element's sites, in the structure's order.", "Our list of phases has no other structure of this formula, so none was compared."], "structure": {"cell": {"a": 4.254, "c": 10.615}, "sites": [["La", "2g", 0, 0.5, 0.2588], ["Ti", "1a", 0, 0, 0], ["Ir", "1b", 0.5, 0.5, 0], ["Ir", "2g", 0, 0.5, 0.6215], ["Ge", "1c", 0.5, 0.5, 0.5], ["Ge", "1d", 0, 0, 0.5], ["Ge", "2g", 0, 0.5, 0.8588]], "relaxed_in": "r²SCAN", "before_relaxation": {"source": "a calculated one from the Alexandria database", "space_group": "P-4m2", "cell": {"a": 4.272, "c": 10.689}, "sites": [["La", "2g", 0, 0.5, 0.2583], ["Ti", "1a", 0, 0, 0], ["Ir", "1b", 0.5, 0.5, 0], ["Ir", "2g", 0, 0.5, 0.6227], ["Ge", "1c", 0.5, 0.5, 0.5], ["Ge", "1d", 0, 0, 0.5], ["Ge", "2g", 0, 0.5, 0.8588]]}}, "values": {"formation_energy_eV_per_atom": -0.834, "energy_above_hull_meV_per_atom": 74, "cohesive_energy_eV_per_atom": 5.78, "band_gap_eV": 0.0, "states_at_fermi_level_per_eV_per_atom": 0.68, "unenhanced_sommerfeld_coefficient_mJ_per_K2_per_mol_of_atoms": 1.6, "density_g_per_cm3": 10.31, "volume_Å3_per_atom": 19.21, "magnetic_order": "none", "formation_energy_with_spin_orbit_eV_per_atom": -0.83, "band_gap_with_spin_orbit_eV": 0.0, "states_at_fermi_level_with_spin_orbit_per_eV_per_atom": 0.66, "dimensions_of_bonding": 3, "is_polar": false, "nearest_neighbours_Å": {"Ir–Ge": 2.49, "Ti–Ge": 2.6, "La–Ge": 3.26}, "neighbours": {"La": "8 Ge (4 at 3.26 and 4 at 3.33 Å), 6 Ir (4 at 3.27 and 2 at 3.47 Å) and 2 Ti at 3.47 Å", "Ti": "4 Ge at 2.60 Å, 4 Ir at 3.01 Å and 4 La at 3.47 Å", "Ir1": "4 Ge at 2.60 Å, 4 Ti at 3.01 Å and 4 La at 3.47 Å", "Ir2": "5 Ge (4 at 2.49 and 1 at 2.52 Å) and 4 La at 3.27 Å", "Ge1 and Ge2": "4 Ir at 2.49 Å, 4 Ge at 3.01 Å and 4 La at 3.33 Å", "Ge3": "3 Ir (1 at 2.52 and 2 at 2.60 Å), 2 Ti at 2.60 Å and 4 La at 3.26 Å"}, "shortest_distances_of_other_pairs_Å": {"Ir–Ir": 3.96}, "lowest_mixture_of_other_formulas": [{"formula": "LaIrGe2", "space_group": "Cmcm", "share_of_atoms": 0.8, "formation_energy_eV_per_atom": -0.896, "structure_is_by_analogy": true}, {"formula": "TiIr", "space_group": "Cmmm", "share_of_atoms": 0.2, "formation_energy_eV_per_atom": -0.957, "structure_is_from": "OQMD"}], "energy_above_that_mixture_meV_per_atom": 74}, "notes_on_the_results": {"notes": ["The formation energy is relative to double hcp La, ω-Ti (lower in r²SCAN than its usual form), fcc Ir and diamond Ge.", "No lower state came from starting with parallel or opposed spins."]}, "run_times": {"relaxation_and_ground_state": ["The learned potential PET-MAD, first guess at the structure, which DFT may not use (10 atoms): 14 s on 4 vCPUs (AMD EPYC).", "r²SCAN single point, 9 runs (10 atoms): from 11 s (192 k-points, light settings) to 24 s (432 k-points) on 4 vCPUs (AMD EPYC), summing to 2.7 min.", "r²SCAN single point, 3 runs (20 atoms, spin-polarised, light settings): from 25 s (98 k-points) to 34 s (100 k-points) on 16 vCPUs (AMD EPYC), summing to 90 s.", "r²SCAN relaxation (10 atoms, 196 k-points, 5 steps): 30 s on 4 vCPUs (AMD EPYC).", "r²SCAN single point with band energies (10 atoms, 256 k-points, bands at 115 k-points): 14 s on 16 vCPUs (AMD EPYC).", "r²SCAN single point with density of states (10 atoms, 147 k-points, 1,176-point k-mesh for the density of states): 13 s on 16 vCPUs (AMD EPYC).", "r²SCAN+SOC single point with density of states (10 atoms, 147 k-points, 1,176-point k-mesh for the density of states): 39 s on 16 vCPUs (AMD EPYC).", "Together these used 55 vCPU-minutes."]}}